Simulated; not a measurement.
{"formula": "Sr3Mg2Cu2Sb4", "space_group": "P-3m1", "property": "spin–orbit splittings at the band edges", "method": {"name": "r²SCAN with spin–orbit coupling", "program": "our DFT code", "known_error": "In our tests on 11 semiconductors with no atom heavier than tellurium, r²SCAN's split-off energies were typically 5% under the measured ones (in Carrier and Wei, arXiv:cond-mat/0403409), while its gaps are usually too narrow, and its spin splittings have had only one test against measurement (Sakano et al., arXiv:1205.3005)."}, "notes": ["The bands, and so the gap, were made self-consistent with spin–orbit coupling, with no atom moved.", "The crystal has an inversion, which with time reversal keeps every level twofold, so no band's spins are split.", "The remaining notes are on the crystal's structure and ground state.", "With spin–orbit coupling a gap in r²SCAN+rVV10 is usually too narrow, so it needn't be nearer the real one than the gap without."], "caution": "The crystal's structure or ground state is in some doubt; see the notes after the results.", "structure": {"cell": {"a": 4.58, "c": 16.632}, "sites": [["Sr", "1a", 0, 0, 0], ["Sr", "2c", 0, 0, 0.2612], ["Mg", "2d", "1/3", "2/3", 0.4408], ["Cu", "2d", "1/3", "2/3", 0.8687], ["Sb", "2d", "1/3", "2/3", 0.1305], ["Sb", "2d", "1/3", "2/3", 0.6158]], "relaxed_in": "r²SCAN+rVV10", "starting_structure": "a calculated one from the Alexandria database"}, "values": {"r²SCAN_gap_without_the_coupling_eV": 0.48, "r²SCAN_gap_with_the_coupling_eV": 0.35, "valence_top_at": "Γ", "conduction_bottom_at": "M", "valence_spin_splitting_meV": 0, "valence_spin_splitting_coefficient_α_eV_Å": 0, "conduction_spin_splitting_meV": 0, "conduction_spin_splitting_coefficient_α_eV_Å": 0}, "ground_state": {"method": "r²SCAN+rVV10", "program": "our DFT code", "energy_above_hull_meV_per_atom": 11, "magnetic_order": "none"}, "repeats": [{"of": "a study of the band edges with spin–orbit coupling", "report": ["VASP calculated the crystal again in r²SCAN with spin–orbit coupling, self-consistently and with no atom moved. VASP's levels were taken at the k-points of our DFT code's edges. The bands without the coupling are our DFT code's.", "Band gap with the coupling: 0.35 eV, indirect, from Γ to M.", "Without the coupling, the conduction edge at M has three levels within 258 meV. With it, the second pair of levels there lies 252 meV higher than the first, and the third 261 meV higher. The closest fit to one threefold level has a split-off energy of 9.6 meV. That doesn't count as a value, since unrelated levels can fit so small an energy by chance.", "Without the coupling, the valence edge isn't a threefold level that lies clear of the other bands, so it gets no split-off energy.", "The crystal has an inversion, which with time reversal keeps every level twofold, so no band's spins are split."]}], "notes_on_the_results": {"notes": ["Without the coupling, the conduction edge at M has three levels within 258 meV. With it, the second pair of levels there lies 250 meV higher than the first, and the third 257 meV higher. The closest fit to one threefold level has a split-off energy of under 1 meV. That doesn't count as a value, since unrelated levels can fit so small an energy by chance.", "Without the coupling, the valence edge isn't a threefold level that lies clear of the other bands, so it gets no split-off energy.", "The remaining notes are on the crystal's structure and ground state.", "In r²SCAN+rVV10, a gap as narrow as this crystal's is often half the real one, or less."]}, "run_times": {"this_property": ["Our DFT code, r²SCAN single point, 2 runs (11 atoms): 10 s (36 k-points) and 19 s (192 k-points) on 4 vCPUs (AMD EPYC).", "Our DFT code, r²SCAN single point with band energies (11 atoms, 98 k-points, bands at 69 k-points): 11 s on 16 vCPUs (AMD EPYC).", "Our DFT code, r²SCAN single point with band energies (11 atoms, 98 k-points, bands at 12 k-points): 17 s on 4 vCPUs (AMD EPYC).", "Our DFT code, r²SCAN+SOC single point with band energies (11 atoms, 72 k-points, with a search for the band edges over many further k-points): 15 s on 16 vCPUs (AMD EPYC).", "Together these used 10 vCPU-minutes."]}}